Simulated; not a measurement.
{"formula": "YAg8", "space_group": "I4/mmm", "property": "orbital make-up of the electronic states", "method": {"name": "r²SCAN, with Löwdin's projections of the states", "program": "our DFT code", "known_error": "In our tests on 61 crystals, our DFT code and VASP agreed within 0.05 eV on a centre and 1 point on a share nine times in ten, but another choice of orbitals often changes a share by 10 to 60% of itself, and typically moves a centre by 0.1 eV, or by 0.3 for an early metal's d and 0.7 for a metal's p."}, "notes": ["Our DFT code projects the states on free atoms' orbitals, made orthogonal by Löwdin's method, and our own script averages over energy, so counts and shares are approximate.", "A shell's centre is the mean energy of the middle 80% of its filled states, over all its element's atoms, and its marks are the means around their 10% and 90% points. Its count includes its share of the bonds, so a formally empty shell has one too.", "Energies are from the Fermi level, and states are counted down to −12 eV, or −17 for Y 4d. A shell may have gaps between its marks, so its centre is a mean and needn't be a level. Weight in a distant band can pull a mark far out, and the centre too.", "Densities of states are of both spins, and are converged to about 5%, except beside narrow peaks and in dips. Those at the Fermi level are averaged over about 0.1 eV, so beside a steep edge they take in its tail.", "The d shell of Y is wide enough to take in part of the neighbours' states, so its weight in the filled states and at the Fermi level can be too high."], "caution": "Some of these results are doubtful; see the notes after them.", "values": {"filled_shells": {"Y 4d": {"electrons_per_atom": 2.1, "centre_eV": -2.86, "lower_mark_eV": -6.1, "upper_mark_eV": -0.3}, "Ag 4d": {"electrons_per_atom": 9.8, "centre_eV": -5.0, "lower_mark_eV": -6.2, "upper_mark_eV": -3.8}}, "states_at_the_fermi_level_per_eV_per_atom": 0.33, "mean_states_per_eV_per_atom_in_ranges_from_the_fermi_level": {"−1.5 to 0 eV": 0.29, "−0.3 to 0 eV": 0.39, "0 to 0.3 eV": 0.4, "0 to 1.5 eV": 0.48}, "shares_at_the_fermi_level_percent": {"Y 4d": 29, "Ag 4d": 11, "the rest": 60}, "states_at_the_fermi_level_per_eV_per_atom_of_its_element": {"Y 4d": 0.85, "Ag 4d": 0.04}}, "structure": {"cell": {"a": 8.81, "c": 4.31}, "sites": [["Y", "2a", 0, 0, 0], ["Ag", "8h", 0.3277, 0.3277, 0], ["Ag", "8i", 0.3388, 0, 0]], "relaxed_in": "r²SCAN", "starting_structure": "a calculated one from the Alexandria database"}, "ground_state": {"method": "r²SCAN", "program": "our DFT code", "energy_above_hull_meV_per_atom": 77, "magnetic_order": "none"}, "notes_on_the_results": {"notes": ["Within 1.5 eV of the Fermi level the density of states, per eV and atom and averaged over about 0.1 eV, is highest (0.60) at +0.95 eV. Within 1.5 eV of the Fermi level it is lowest (0.21) at −1.35 eV.", "The rest of the states lies in shells that aren't named, such as most elements' outer s, or in no orbital, as between the atoms. At the Fermi level it is so large that the named shells are a poor description. Most metals' empty p shells aren't projected on, so their neighbours' counts and shares take in part of that weight."]}, "run_times": {"this_property": ["Our DFT code, r²SCAN single point with density of states (9 atoms, 9×9×9 k-mesh, 17×17×17 k-mesh for the density of states): 50 s on 16 vCPUs (Intel Xeon)."]}}